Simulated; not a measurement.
{"step": "Si(CH3)2(N(C(CH3)(NCH3))(CH3))* → Me-amd* + Si(CH3)2*", "abbreviations": {"Me-amd": "N,N'-dimethylacetamidinate, C4H9N2"}, "face": "Ni(111)", "about": "Part of a network of reactions for the thermal atomic layer deposition of Ni on itself. The slab was cut from the crystal at rev-vdW-DF2's lattice (a = 3.497 Å), and is 6.1 Å thick, with its lowest 50% of atoms held. It's a magnet in rev-vdW-DF2, with up to 0.7 μB on an atom, and the learned potentials that proposed its structures take no spin. In rev-vdW-DF2's tests of this slab with Cl, CO and an adatom, a finer k-mesh than the energies' moved an energy of adsorption by up to 0.01 eV (0.8%), a wider cell (where the site was the same) by 0.007 eV (0.4%), and more held layers by 0.01 eV (0.6%), where the percentages are of those energies' mean size. r²SCAN+rVV10 makes the clean slab a stronger magnet than rev-vdW-DF2 does (0.81 μB an atom against 0.65), and can stand apart on it: counted from CH₄ and H₂, it puts a C atom 0.48 eV higher, against at most 0.13 on the pure metals without spin.", "method": "Plane-wave PAW DFT in our DFT code. rev-vdW-DF2 made the structures and vibrations, from starts that learned potentials proposed, and r²SCAN+rVV10, optB88-vdW and RPBE are single points on those structures. optB88-vdW is close kin to rev-vdW-DF2, so their agreement shows little, and RPBE has no dispersion, so it binds large fragments too weakly. A star marks what is adsorbed. Each fragment is alone in its cell on a clean face, where a film that grows is crowded and rough. Energies are electronic, with no zero-point energy unless they say so. The slab is Ni64, with its lowest 32 atoms held, in a cell of 0.85 nm² by 25 Å, with a dipole correction. Its k-mesh is 2×2 shifted for structures and 3×3 shifted for energies, which are extrapolated from a Gaussian smearing of 0.2 eV. Each energy had a search for lower electronic states. rev-vdW-DF2's also tested for a magnet, and the other methods have spin only where it found one. Wavenumbers are with the slab held still, so by the reduced mass the stretch of a bond to one of its atoms is too low, by up to about half where that atom is much the lighter. Reactants and products are each at their lowest found, and apart, from runs that aren't among those timed here. Atoms count as bonded within 1.22 times the sum of their covalent radii plus 0.1 Å, and hollows of different stacking aren't told apart.", "search": "The learned potential PET-MAD began 18 scans and 40 guesses with the bonds half made, and refined the lowest, which it also tried at 24 other places. Another learned potential climbed from 32 copies of the lowest tops. DFT tried 4 of the lowest paths, and a lower one may exist. Moves between sites and conformers are taken to be faster than the step. One calculator jumped between all these structures, which is the likely cause of any warning on its trajectory's energy.", "known_errors": ["Against 15 barriers of small molecules on Ru, Rh, Ir and NiAl, derived from measurements (three are those of functionals that match molecular beams, one of them RPBE), the mean absolute error was 0.41 eV (46% of the mean size) in rev-vdW-DF2, 0.50 (55%) in r²SCAN+rVV10, 0.35 (39%) in optB88-vdW and 0.16 (18%) in RPBE. On average rev-vdW-DF2 put the 7 from the gas 0.56 eV (77%) too low, the 5 splittings on the surface 0.29 eV (31%) too low and the 3 recombinations 0.28 eV (22%) too high. In rev-vdW-DF2, 29 differences between them of over 0.2 eV (0.87 on average) were 58% off, and 86% had the right sign. So rev-vdW-DF2 missed our pass mark (0.2 eV and 25%, with differences under 50% off and 85% right in sign). RPBE met it. Trends between faces are barely tested. No measured case had a halogen, a precursor or a large ligand, or was on Mo or a silicide.", "A random 162 steps were searched again on PET-MAD alone, about three times as hard and from another seed. In rev-vdW-DF2 its top was over 0.1 eV lower (about 14% of a typical barrier) in 24, and that much higher in 11. Only 10 of the lower ones were converged saddles that lead to the products, and those were at most 0.5 eV lower.", "As a test of the program alone, VASP made r²SCAN+rVV10 single points on the same structures for 1099 steps of smaller fragments without spin. Its barriers differed from our DFT code's by a mean 0.004 eV (0.6% of their mean size), and by at most 0.03."], "outcome": "The top is a saddle that was converged on DFT's forces, with a negative curvature along its mode. DFT relaxations from its two sides gave the structures before and after it. Those could stop at 0.05 eV/Å, so either may be a shelf and no true minimum.", "top_above_the_reactants_eV": {"rev-vdW-DF2": 0.3, "r²SCAN+rVV10": 0.37, "optB88-vdW": 0.29, "RPBE": 0.26, "range": "0.11 eV, 36% of their mean size (0.08 eV without RPBE)"}, "reaction_energy_eV": {"rev-vdW-DF2": 0.04, "r²SCAN+rVV10": -0.05, "optB88-vdW": 0.09, "RPBE": -0.2, "range": "0.29 eV, of values near zero (0.14 eV without RPBE)", "signs": "differ"}, "rates": {"about": "By transition-state theory, at kT/h over the highest in free energy of the top and the two sides, with no tunnelling, diffusion or count of equivalent paths. Where two fragments meet, a constant is per site, and is to be multiplied by both coverages. The adsorbate's atoms vibrate harmonically on a rigid slab, with imaginary modes and those under 50 cm⁻¹ raised to that, which understates the entropy of what is loosely bound.", "°C": [200, 300, 400], "forward": {"rev-vdW-DF2_zero_point_change_to_the_top_eV": -0.05, "rev-vdW-DF2_prefactor_over_the_top_at_300_°C_per_s": "1.1e+13", "log10_rate_constant_per_s": {"rev-vdW-DF2": [10.3, 10.9, 11.2], "r²SCAN+rVV10": [9.5, 10.2, 10.7], "optB88-vdW": [10.4, 10.9, 11.3], "RPBE": [10.8, 11.2, 11.5], "range": [1.3, 1.0, 0.8], "range_without_RPBE": [0.9, 0.7, 0.6]}}, "backward": {"rev-vdW-DF2_zero_point_change_to_the_top_eV": 0.02, "rev-vdW-DF2_prefactor_over_the_top_at_300_°C_per_s": "3.5e+11", "log10_rate_constant_per_s": {"rev-vdW-DF2": [8.6, 9.1, 9.5], "r²SCAN+rVV10": [6.8, 7.7, 8.2], "optB88-vdW": [9.2, 9.6, 9.9], "RPBE": [6.5, 7.3, 7.9], "range": [2.7, 2.3, 2.0], "range_without_RPBE": [2.4, 1.9, 1.7]}}}, "in_rev-vdW-DF2": {"apart": {"Si(CH3)2(N(C(CH3)(NCH3))(CH3))*": "N to 1 Ni (×2); Si to 3 Ni", "Me-amd*": "N to 1 Ni; N to 2 Ni", "Si(CH3)2*": "Si to 3 Ni"}, "along_the_path": {"before": {"eV_against_the_top_on_the_structures_mesh": -0.3, "parting_N11–Si16_Å": 1.92, "bonded": "N to 1 Ni (×2); Si to 3 Ni"}, "top": {"eV_against_the_top_on_the_structures_mesh": 0.0, "parting_N11–Si16_Å": 2.58, "bonded": "N to 1 Ni (×2); Si to 3 Ni"}, "after": {"eV_against_the_top_on_the_structures_mesh": -0.2, "parting_N11–Si16_Å": 3.86, "bonded": "N to 1 Ni (×2); Si to 3 Ni"}}, "at_the_top": {"bonds_to_the_slab_Å": {"N5–Ni(s)": [1.93], "N11–Ni(s)": [1.97], "Si16–Ni(s)": [2.32, 2.35, 2.42]}, "own_bonds_Å": {"C1–N5": 1.47, "N5–C6": 1.32, "C6–C7": 1.51, "C6–N11": 1.36, "N11–C12": 1.47, "Si16–C17": 1.91, "Si16–C21": 1.91}, "bader_charge_e": -0.02, "bader_charges_e": {"C1": 0.32, "N5": -1.09, "C6": 0.99, "C7": 0.01, "N11": -1.08, "C12": 0.32, "Si16": 1.71, "C17": -0.68, "C21": -0.67}, "work_function_eV": {"clean": 5.33, "with_it": 3.66}, "d_band_centre_of_the_bonded_atoms_when_clean_eV": -1.46, "moment_of_the_cell_μB": {"clean": 41.45, "with_it": 40.26}, "largest_move_of_a_slab_atom_Å": 0.19, "wavenumbers_cm-1": "146i 61 69 82 97 112 125 139 148 163 177 190 203 210 225 239 255 283 306 324 371 428 521 551 606 618 627 688 715 733 801 834 946 999 1013 1068 1080 1092 1120 1123 1195 1207 1323 1351 1367 1374 1384 1386 1394 1401 1406 1413 1422 1427 1440 1453 1505 2876 2881 2913 2914 2926 2936 2949 2961 2962 2984 2987 2999 3020 3022 3078", "structure_Å": "C1 0.00 0.00 2.83; H2 0.05 -0.90 2.20; H3 1.04 0.30 3.06; H4 -0.52 -0.29 3.76; N5 -0.72 1.04 2.10; C6 -1.20 2.08 2.76; C7 -0.82 2.34 4.20; H8 -1.70 2.29 4.86; H9 -0.08 1.62 4.57; H10 -0.40 3.35 4.29; N11 -2.05 2.95 2.15; C12 -2.33 4.21 2.84; H13 -3.13 4.74 2.30; H14 -1.44 4.88 2.84; H15 -2.67 4.06 3.88; Si16 -4.30 1.71 1.89; C17 -5.22 2.88 3.09; H18 -4.72 2.93 4.07; H19 -6.21 2.42 3.23; H20 -5.38 3.89 2.70; C21 -3.81 0.30 3.08; H22 -3.42 0.69 4.03; H23 -4.74 -0.25 3.29; H24 -3.09 -0.41 2.64; Ni(s) -0.76 0.91 0.17; Ni(s) -2.02 3.07 0.19; Ni(s) -3.26 0.90 -0.02; Ni(s) -4.50 3.06 -0.02; Ni(s) -5.70 0.93 0.09"}}, "run_times": ["a search for a fragment's poses with the learned potential PET-MAD (88 atoms): 761 s on 16 vCPUs (Intel Xeon).", "a search for a step's saddles with the learned potential PET-MAD (88 atoms): 1,269 s on 16 vCPUs (Intel Xeon).", "rev-vdW-DF2 search for a saddle and its ends in our DFT code, with the learned potential PET-MAD choosing the steps, 2 runs (88 atoms): 1,192 to 1,792 s each on 16 vCPUs (Intel Xeon).", "rev-vdW-DF2 relaxation of a slab in our DFT code (64 atoms): 78 s on 16 vCPUs (AMD EPYC).", "rev-vdW-DF2 single point on a slab in our DFT code, with a search for lower electronic states, 3 runs (64 to 88 atoms): 123 to 255 s each on 16 vCPUs (AMD EPYC, Intel Xeon).", "r²SCAN+rVV10 single point on a slab in our DFT code, with a search for lower electronic states, 2 runs (64 to 88 atoms): 859 to 1,567 s each on 16 vCPUs (AMD EPYC, Intel Xeon).", "optB88-vdW single point on a slab in our DFT code, with a search for lower electronic states, 2 runs (64 to 88 atoms): 217 to 463 s each on 16 vCPUs (AMD EPYC, Intel Xeon).", "RPBE single point on a slab in our DFT code, with a search for lower electronic states, 2 runs (64 to 88 atoms): 150 to 187 s each on 16 vCPUs (AMD EPYC, Intel Xeon).", "searches for saddles and their ends with a learned potential, and not DFT (88 atoms): 17 s on one shared H100.", "rev-vdW-DF2 force constants of an adsorbate by finite differences in our DFT code, 4 runs (88 atoms): 862 to 2,864 s each on 16 vCPUs (AMD EPYC, Intel Xeon)."]}